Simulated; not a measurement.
{"formula": "ZrAl7", "space_group": "Fm-3m", "property": "electric field gradients and quadrupole couplings", "method": {"name": "r²SCAN", "program": "dft", "known_error": "In our tests on 74 crystals, 83 quadrupole couplings of various elements lay typically 10% from the measured ones, and within 25% four times in five, though small ones can be far off."}, "notes": ["The gradients are for atoms at rest. Vzz is the tensor's principal value of largest size. A coupling is the size of eQVzz/h, for the isotope's tabulated quadrupole moment Q (Stone, IAEA, INDC(NDS)-0833, 2021). A site's number counts its element's sites in the structure's order."], "values": {"sites": {"Zr": {"Vzz_1e21_V_per_m2": 0.0}, "Al1": {"Vzz_1e21_V_per_m2": 0.0}, "Al2": {"Vzz_1e21_V_per_m2": -1.82, "asymmetry": 0.06, "Vzz_axis": "along ⟨110⟩ (towards a neighbouring Zr)", "isotope": "27Al", "quadrupole_coupling_size_MHz": 6.46, "highest_NQR_line_MHz": 1.94}}}, "structure": {"cell": {"a": 8.134}, "sites": [["Zr", "4a", 0, 0, 0], ["Al", "4b", 0.5, 0.5, 0.5], ["Al", "24d", 0, 0.25, 0.25]], "relaxed_in": "r²SCAN", "starting_structure": "a calculated one from the Alexandria database"}, "ground_state": {"method": "r²SCAN", "program": "dft", "energy_above_hull_meV_per_atom": 88, "magnetic_order": "none"}, "notes_on_the_results": {"notes": ["By Löwdin's projections, Al2's p orbital along the axis of Vzz holds 0.77 electrons, and the two across it 0.68 each on average. These counts move charge from anions to cations, so they compare only between sites with like neighbours, and to about 0.03 electron. In our tests an imbalance of under 0.2 electron followed the gradient poorly."]}, "run_times": {"this_property": ["r²SCAN single point with electric field gradients, 2 runs (8 atoms): 5 s (14×14×14 k-mesh) and 5 s (11×11×11 k-mesh) on 4 vCPUs (Intel Xeon).", "r²SCAN single point (8 atoms, 9×9×9 k-mesh): 3 s on 4 vCPUs (Intel Xeon).", "Together these used 52 vCPU-seconds."]}}